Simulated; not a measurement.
{"formula": "Zr2V4Co3N3", "space_group": "C2/c", "property": "magnetic ground state among collinear orders", "method": {"name": "r²SCAN", "program": "dft", "known_error": "On metals of V to Ni other than oxides and halides in our tests, it told rightly whether a magnet has a net moment or is an antiferromagnet in 82 of 96, made strong magnets' net moments 14% too large on average, and gave moments to 13 of 22 that have no magnetic order. Its competing phases and elements may have used any of our builds. Put on one zero, their energies agreed within 0.13 meV per atom in nine of ten, but about one magnetic run in fifty ended in another state."}, "notes": ["The moments are spins alone, and a site's is that within a sphere whose radius is about 0.4 of its atom's shortest bond.", "A label such as V1 counts that element's sites, in the structure's order.", "Moments that are too large can reverse the polarisation's sign, as they do in iron.", "In our tests r²SCAN made most magnetic metals' net moments too large, a few by over half. A weak moment can be several times too large, and even a large one may not be real.", "r²SCAN puts the magnetic metals Cr, Fe and Co too low in energy beside many of their compounds, so this crystal's energy above the hull may be too high."], "caution": "Some of these results are doubtful; see the notes after them.", "structure": {"cell": {"a": 8.78, "b": 5.093, "c": 12.89, "beta": 103.09}, "sites": [["Zr", "8f", 0.0421, 0.0824, 0.8786], ["V", "8f", 0.1103, 0.41, 0.0838], ["V", "8f", 0.2264, 0.4187, 0.4165], ["Co", "4e", 0, 0.4179, 0.25], ["Co", "8f", 0.249, 0.1638, 0.2506], ["N", "4c", 0.25, 0.25, 0], ["N", "8f", 0.0834, 0.251, 0.4998]], "relaxed_in": "r²SCAN", "starting_structure": "a calculated one from the Open Quantum Materials Database"}, "values": {"magnetic_order": "ferrimagnetic", "kind_of_order_is_decided_in_this_method": false, "net_moment_μB_per_formula_unit": 2.08, "magnetisation_T": 0.17, "site_moments_μB": {"V1": [0.08, -0.01], "V2": 0.08, "Co1": 1.73, "Co2": [1.73, -1.52]}, "spin_polarisation_at_fermi_level_percent": -2, "list_of_orders": [{"order": "spins opposed in half of the Co2–Co2 pairs at 2.54 Å, 3/4 of the Co1–Co2 pairs at 2.54 Å, half of the Co2–Co2 pairs at 6.49 Å and all of the Co1–Co1 pairs at 6.50 Å", "energy_meV_per_magnetic_atom": -12.4}, {"order": "the ground state's order (spins opposed in all of the Co2–Co2 pairs at 2.54 Å, half of the Co1–Co2 pairs at 2.54 Å, none of the Co2–Co2 pairs at 6.49 Å and none of the Co1–Co1 pairs at 6.50 Å)", "energy_meV_per_magnetic_atom": -12.2}, {"order": "spins opposed in all of the Co2–Co2 pairs at 2.54 Å, half of the Co1–Co2 pairs at 2.54 Å, none of the Co2–Co2 pairs at 6.49 Å and all of the Co1–Co1 pairs at 6.50 Å", "energy_meV_per_magnetic_atom": -11.5}, {"order": "parallel spins", "energy_meV_per_magnetic_atom": 0}]}, "ground_state": {"method": "r²SCAN", "program": "dft", "energy_above_hull_meV_per_atom": 98}, "notes_on_the_results": {"notes": ["By their coarse meshes of k-points, the list's energies can be several meV off.", "The polarisation is averaged over about 0.1 eV, and is negative since it favours the minority spin.", "The magnetic order is undecided, since the lowest states are too close to rank with confidence. One of them has opposed spins and no net moment, and the values are for another. Spins are opposed in half of the Co1–Co2 pairs at 2.54 Å and in all of the Co2–Co2 pairs at 2.55 Å.", "This is the lowest state found from 20 collinear starts. The list's distances and energies, per Co, are from rougher runs with fewer k-points, on the structure relaxed from parallel spins. With the two compared states relaxed and with the full k-points, this state lies 19.2 meV per Co below parallel spins. The order that is lowest in the list has no final run to set against this one, so the pattern of the opposed spins is in doubt. The list leaves out further states, from −10.4 up.", "By our own fit to the orders' energies, the couplings compete. So a non-collinear order, which this search leaves out, may be lower.", "In its magnetic order, a distortion strains the crystal by up to 0.6% and shifts atoms by up to 0.01 Å, which is averaged out in the structure that is given."]}}